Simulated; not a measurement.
{"formula": "Mg2IrCu", "space_group": "P4/mmm", "property": "relaxed structure and formation energy", "method": {"name": "r²SCAN", "program": "our DFT code", "known_error": "On alloys and other crystals with few anions or none in our tests, it missed measured formation enthalpies by 0.05 eV per atom and volumes by 1.5% on average. Its competing phases and elements may have used any of our builds. Put on one zero, their energies agreed within 0.13 meV per atom in nine of ten, but about one magnetic run in fifty ended in another state."}, "notes": ["A learned potential took the relaxation's first steps, and DFT finished it. No distortion of lower symmetry was looked for, except any that an order of spins or orbitals brings, so the crystal may be unstable against one.", "The values with spin–orbit coupling rest on a further run, with no atom moved. All the others leave it out. In our tests on six compounds, our DFT code and VASP differed by 0.01 eV per atom on average in the coupling's effect on the formation energy.", "The hull is built from a list of measured and predicted phases of these elements, in the same method. Most of those were relaxed by a learned potential and then loosely by DFT, which in a few left the potential's cell as it was.", "In our tests the cohesive energies of 22 transition metals missed by 0.4 eV per atom on average, and a compound carries its elements' errors in proportion.", "The states at the Fermi level are averaged over about 0.1 eV.", "The formation energy is relative to hcp Mg, fcc Ir and fcc Cu."], "values": {"formation_energy_eV_per_atom": -0.236, "energy_above_hull_meV_per_atom": 55, "cohesive_energy_eV_per_atom": 3.85, "band_gap_eV": 0.0, "states_at_fermi_level_per_eV_per_atom": 0.3, "unenhanced_sommerfeld_coefficient_mJ_per_K2_per_mol_of_atoms": 0.7, "density_g_per_cm3": 8.48, "volume_Å3_per_atom": 14.9, "magnetic_order": "none", "formation_energy_with_spin_orbit_eV_per_atom": -0.223, "band_gap_with_spin_orbit_eV": 0.0, "states_at_fermi_level_with_spin_orbit_per_eV_per_atom": 0.29, "dimensions_of_bonding": 3, "is_polar": false, "nearest_neighbours_Å": {"Mg–Ir": 2.66, "Mg–Cu": 2.71}, "neighbours": {"Mg": "4 Ir at 2.66 Å, 4 Cu at 2.71 Å and 2 Mg at 2.87 and 3.04 Å", "Ir": "8 Mg at 2.66 Å and 2 Cu at 2.96 Å", "Cu": "8 Mg at 2.71 Å, 2 Ir at 2.96 Å and 4 Cu at 3.17 Å"}, "shortest_distances_of_other_pairs_Å": {"Ir–Ir": 3.17}, "lowest_mixture_of_other_formulas": [{"formula": "Mg2IrCu3", "space_group": "R-3m", "share_of_atoms": 0.5, "formation_energy_eV_per_atom": -0.215, "structure_is_from": "Alexandria"}, {"formula": "Mg3Ir", "space_group": "P6_3cm", "share_of_atoms": 0.333, "formation_energy_eV_per_atom": -0.35, "structure_is_from": "the Materials Project"}, {"formula": "MgIr", "space_group": "Cmce", "share_of_atoms": 0.167, "formation_energy_eV_per_atom": -0.401, "structure_is_from": "the Materials Project"}], "energy_above_that_mixture_meV_per_atom": 55}, "structure": {"cell": {"a": 3.175, "c": 5.915}, "sites": [["Mg", "2g", 0, 0, 0.2426], ["Ir", "1c", 0.5, 0.5, 0], ["Cu", "1d", 0.5, 0.5, 0.5]], "relaxed_in": "r²SCAN", "before_relaxation": {"source": "a calculated one from the Open Quantum Materials Database", "space_group": "P4/mmm", "cell": {"a": 3.177, "c": 6.031}, "sites": [["Mg", "2g", 0, 0, 0.2421], ["Ir", "1c", 0.5, 0.5, 0], ["Cu", "1d", 0.5, 0.5, 0.5]]}}, "notes_on_the_results": {"notes": ["Another structure of this formula, one built by analogy in space group Fm-3m, lies 21 meV per atom below the crystal. That structure has a formation energy of −0.257 eV per atom and 14.8 Å³ per atom, and is listed with 4 atoms in its primitive cell. On its own mesh of k-points, that structure's gap is zero in r²SCAN.", "No lower state came from starting with parallel spins."]}, "run_times": {"relaxation_and_ground_state": ["The learned potential PET-MAD, first guess at the structure, which DFT may not use (4 atoms): 12 s on 4 vCPUs (Intel Xeon).", "Our DFT code, r²SCAN single point, 4 runs (4 atoms): from 3 s (512 k-points, light settings) to 12 s (512 k-points, spin-polarised, light settings) on 4 vCPUs, summing to 30 s.", "Our DFT code, r²SCAN relaxation (4 atoms, 640 k-points, 6 steps): 4 s on 4 vCPUs (AMD EPYC).", "Our DFT code, r²SCAN relaxation (4 atoms, 3,584 k-points, 5 steps): 9 s on 16 vCPUs (Intel Xeon).", "Our DFT code, r²SCAN single point with band energies (4 atoms, 720 k-points, bands at 325 k-points): 15 s on 4 vCPUs (Intel Xeon).", "Our DFT code, r²SCAN single point with density of states (4 atoms, 2,250 k-points): 19 s on 4 vCPUs (Intel Xeon).", "Our DFT code, r²SCAN+SOC single point with density of states (4 atoms, 2,250 k-points): 28 s on 16 vCPUs (Intel Xeon).", "Together these used 15 vCPU-minutes."]}}